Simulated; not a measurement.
{"formula": "ZnP2O6", "space_group": "C2/c", "property": "Seebeck coefficient against doping and temperature", "of": {"carriers": "holes"}, "method": {"name": "Boltzmann equation at a constant relaxation time, on HSE06's bands with spin–orbit coupling, as our own script fitted them to its levels and r²SCAN's", "program": "The DFT code and BoltzTraP2 26.3.1"}, "notes": ["BoltzTraP2 interpolated the bands from 176 k-points that symmetry leaves distinct, and misses further points near the edges by about 2 meV.", "Each mass is that of one parabolic band with as many holes and the same conductivity or Seebeck coefficient.", "The values without an axis are for grains of all orientations side by side. In so low a symmetry the axes are the conductivity's principal ones, which are found anew at each doping and temperature.", "While one sign of carrier conducts, the coefficient depends on how the relaxation time changes with energy, and not on its length. The second set of values has scattering in proportion to the density of states, which in doped crystals missed measurements by more, nearly always falling short, and sometimes had the wrong sign.", "Doping only moves the Fermi level in the static crystal's bands, which is crude at 10²¹ per cm³. Phonon drag and polarons are left out, and whether the crystal can be so doped or so heated isn't calculated.", "The remaining notes are on the crystal's structure and ground state.", "The gap in r²SCAN is typically 20 to 30% too narrow, by our tests."], "caution": "Some of these results are doubtful; see the notes after them.", "structure": {"cell": {"a": 9.752, "b": 8.874, "c": 4.982, "beta": 108.44}, "sites": [["Zn", "4e", 0, 0.117, 0.25], ["P", "8f", 0.2132, 0.4101, 0.241], ["O", "8f", 0.125, 0.0734, 0.6578], ["O", "8f", 0.148, 0.494, 0.4584], ["O", "8f", 0.1495, 0.2571, 0.191]], "relaxed_in": "r²SCAN", "starting_structure": "a measured one from the Crystallography Open Database"}, "values": {"net_doping_per_cm3": [1e+18, 1e+19, 1e+20, 1e+21], "seebeck_coefficient_microvolt_per_K": {"300 K": [758, 560, 364, 184], "600 K": [843, 645, 447, 251], "900 K": [881, 683, 485, 287]}, "seebeck_coefficient_with_scattering_by_density_of_states_microvolt_per_K": {"300 K": [657, 460, 266, 106], "600 K": [788, 590, 393, 207], "900 K": [851, 653, 455, 262]}, "seebeck_coefficient_by_axis_microvolt_per_K": {"best conducting": {"300 K": [753, 555, 359, 180], "600 K": [836, 638, 440, 244], "900 K": [872, 673, 475, 277]}, "second": {"300 K": [744, 546, 350, 170], "600 K": [834, 636, 438, 244], "900 K": [899, 701, 502, 304]}, "third": {"300 K": [792, 593, 396, 207], "600 K": [865, 667, 469, 272], "900 K": [879, 680, 482, 286]}}, "conductivity_over_relaxation_time_1e18_per_ohm_m_s": {"300 K": [0.0064, 0.063, 0.62, 5.4], "600 K": [0.0043, 0.043, 0.42, 4.0], "900 K": [0.0034, 0.034, 0.34, 3.3]}, "conductivity_over_relaxation_time_by_axis_1e18_per_ohm_m_s": {"best conducting": {"300 K": [0.0092, 0.092, 0.9, 7.7], "600 K": [0.0059, 0.059, 0.59, 5.5], "900 K": [0.0046, 0.046, 0.46, 4.4]}, "second": {"300 K": [0.0059, 0.059, 0.58, 4.8], "600 K": [0.0036, 0.036, 0.36, 3.3], "900 K": [0.0029, 0.029, 0.29, 2.9]}, "third": {"300 K": [0.0039, 0.039, 0.39, 3.8], "600 K": [0.0033, 0.033, 0.33, 3.2], "900 K": [0.0028, 0.028, 0.28, 2.7]}}, "fermi_level_below_the_valence_band_top_eV": {"300 K": [-0.16, -0.1, -0.04, 0.03], "600 K": [-0.39, -0.27, -0.15, -0.03], "900 K": [-0.64, -0.46, -0.28, -0.1]}, "conductivity_mass_in_electron_masses": {"300 K": [4.4, 4.4, 4.5, 5.2], "600 K": [6.6, 6.6, 6.7, 7.0], "900 K": [8.2, 8.2, 8.2, 8.5]}, "seebeck_mass_in_electron_masses": {"300 K": [7.8, 7.8, 7.9, 8.3], "600 K": [7.5, 7.5, 7.5, 7.4], "900 K": [6.7, 6.7, 6.7, 6.6]}, "highest_power_factor_over_relaxation_time_1e10_W_per_m_K2_s": {"300 K": 18, "600 K": 25, "900 K": 27}, "doping_at_that_power_factor_per_cm3": {"300 K": 1e+21, "600 K": 1e+21, "900 K": 1e+21}, "seebeck_coefficient_at_that_power_factor_microvolt_per_K": {"300 K": 184, "600 K": 251, "900 K": 287}, "gap_of_these_bands_eV": 7.08}, "ground_state": {"method": "r²SCAN", "program": "dft", "energy_above_hull_meV_per_atom": 0, "magnetic_order": "none"}, "notes_on_the_results": {"notes": ["The bands are r²SCAN's, corrected by a fit to HSE06's own levels at 41 k-points. Near the edges the fit misses a point that is left out of it by about 8 meV, on average.", "The bands have a gap of 7.08 eV, against a gap of 5.72 eV in r²SCAN with spin–orbit coupling.", "Within 0.3 eV of their top, the valence bands have maxima at a point near k = (0.63, 0, −0.04) (2 valleys), at a point near k = (0, 0.67, 0) (2 valleys, 0.03 eV lower), at Γ (one valley, 0.08 eV lower), at the zone-boundary point k = (1, 0, 0) (one valley, 0.17 eV lower) and further off at other points. Here k is in the reciprocal axes of the conventional cell. Valleys with a barrier of under 15 meV between them count as one.", "The highest power factor is sought among the dopings of 10¹⁷ to 10²¹ per cm³ that give the coefficient the carriers' own sign, and leave the Fermi level within 0.5 eV of the gap. At 300, 600 and 900 K it is still rising at one of those limits."], "on_the_method": {"known_error": "In our only tests with gaps over 1 eV in r²SCAN, on three oxides and TiCoSb, whose gaps reach 2.2 eV, it fell short of all 14 measured coefficients, typically by a third."}}, "run_times": {"this_property": ["r²SCAN+SOC single point with band energies, 6 runs (18 atoms, 48 k-points): from 12 s (bands at 12 k-points) to 39 s (bands at 70 k-points) on 16 vCPUs (AMD EPYC), summing to 2.3 min.", "Gaussian-process model of a hybrid's correction to the bands, 3 runs: 2 s each on 4 vCPUs (Intel Xeon), summing to 6 s.", "HSE06+SOC single point with band energies, 2 runs (18 atoms, 24 k-points, light settings): 1.8 min (bands at 12 k-points) and 2.0 min (bands at 18 k-points) on 16 vCPUs (AMD EPYC).", "BoltzTraP2, band interpolation and Boltzmann transport (18 atoms, 11 bands, 176 irreducible k-points): 5 s on 4 vCPUs (Intel Xeon).", "BoltzTraP2, band interpolation and search for valleys (18 atoms, 11 bands, 176 irreducible k-points): 3 s on 4 vCPUs (Intel Xeon).", "Together these used 98 vCPU-minutes."]}}